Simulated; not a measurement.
{"formula": "LaCo2As2", "space_group": "P4/nmm", "property": "orbital make-up of the electronic states", "method": {"name": "r²SCAN, with Löwdin's projections of the states", "program": "our DFT code", "known_error": "In our tests on 61 crystals, our DFT code and VASP agreed within 0.05 eV on a centre and 1 point on a share nine times in ten, but another choice of orbitals often changes a share by 10 to 60% of itself, and typically moves a centre by 0.1 eV, or by 0.3 for an early metal's d and 0.7 for a metal's p."}, "notes": ["Our DFT code projects the states on free atoms' orbitals, made orthogonal by Löwdin's method, and our own script averages over energy, so counts and shares are approximate.", "A shell's centre is the mean energy of the middle 80% of its filled states, over all its element's atoms, and its marks are the means around their 10% and 90% points. Its count includes its share of the bonds, so a formally empty shell has one too.", "Energies are from the Fermi level, and states are counted down to −12 eV, or −17 for La 5d, As 4s and As 4p. A shell may have gaps between its marks, so its centre is a mean and needn't be a level. Weight in a distant band can pull a mark far out, and the centre too.", "Densities of states are of both spins, and are converged to about 5%, except beside narrow peaks and in dips. Those at the Fermi level are averaged over about 0.1 eV, so beside a steep edge they take in its tail.", "The rest of the states lies in shells that aren't named, such as most elements' outer s, or in no orbital, as between the atoms. Most metals' empty p shells aren't projected on, so their neighbours' counts and shares take in part of that weight.", "The d shell of La is wide enough to take in part of the neighbours' states, so its weight in the filled states and at the Fermi level can be too high.", "The f shell of La is empty in the free atom, so its count is mixed in from other states, and its weight in the filled states and at the Fermi level depends much on the projection.", "The remaining notes are on the crystal's structure and ground state.", "r²SCAN puts the magnetic metals Cr, Fe and Co too low in energy beside many of their compounds, so one that has been made can seem unstable, most of all where that element is among its competing phases.", "r²SCAN can give a metal moments that are too large, or that the real one lacks, and can choose the wrong order."], "caution": "The crystal's structure or ground state is in some doubt; see the notes after the results.", "values": {"filled_shells": {"La 5d": {"electrons_per_atom": 2.3, "centre_eV": null, "lower_mark_eV": null, "upper_mark_eV": -0.5}, "La 4f": {"electrons_per_atom": 0.2, "centre_eV": -1.75, "lower_mark_eV": -5.3, "upper_mark_eV": -0.3}, "Co 3d": {"electrons_per_atom": 8.0, "centre_eV": -1.62, "lower_mark_eV": -3.8, "upper_mark_eV": -0.5}, "As 4s": {"electrons_per_atom": 1.5, "centre_eV": -11.62, "lower_mark_eV": -12.8, "upper_mark_eV": -7.8}, "As 4p": {"electrons_per_atom": 3.6, "centre_eV": -4.04, "lower_mark_eV": -6.5, "upper_mark_eV": -1.5}}, "states_at_the_fermi_level_per_eV_per_atom": 0.53, "mean_states_per_eV_per_atom_in_ranges_from_the_fermi_level": {"−1.5 to 0 eV": 1.49, "−0.3 to 0 eV": 0.69, "0 to 0.3 eV": 0.51, "0 to 1.5 eV": 0.45}, "shares_at_the_fermi_level_percent": {"Co 3d": 56, "As 4p": 17, "La 5d": 17, "La 4f": 3, "As 4s": 2, "the rest": 5}, "states_at_the_fermi_level_per_eV_per_atom_of_its_element": {"La 5d": 0.44, "La 4f": 0.088, "Co 3d": 0.74, "As 4s": 0.022, "As 4p": 0.22}}, "structure": {"origin_choice": 2, "cell": {"a": 4.212, "c": 9.411}, "sites": [["La", "2c", 0.25, 0.25, 0.2511], ["Co", "2a", 0.75, 0.25, 0], ["Co", "2c", 0.25, 0.25, 0.6111], ["As", "2b", 0.75, 0.25, 0.5], ["As", "2c", 0.25, 0.25, 0.8705]], "relaxed_in": "r²SCAN", "starting_structure": "a calculated one from the Open Quantum Materials Database"}, "ground_state": {"method": "r²SCAN", "program": "our DFT code", "energy_above_hull_meV_per_atom": 85, "magnetic_order": "ferromagnetic", "kind_of_order_is_decided_in_this_method": false}, "notes_on_the_results": {"notes": ["Part of La 5d lies far down, among the s bands, which pull its lower mark down to −9.8 eV, and can pull its centre too, which comes out at −3.09 eV, so neither is given as a value.", "Within 1.5 eV of the Fermi level the density of states, per eV and atom and averaged over about 0.1 eV, is highest (2.86) at −1.40 eV. It stays above half of that from −1.63 to −1.18 eV, which reaches beyond those 1.5 eV. Within 1.5 eV of the Fermi level it is lowest (0.18) at +0.95 eV.", "The remaining notes are on the crystal's structure and ground state.", "Another structure of this formula, one from the Materials Project in space group I4/mmm, lies 26 meV per atom below the crystal.", "The magnetic order is undecided, since the lowest states are too close to rank with confidence."]}, "run_times": {"this_property": ["Our DFT code, r²SCAN single point with density of states (10 atoms, 324 k-points, 1,792-point k-mesh for the density of states, spin-polarised): 44 s on 16 vCPUs (AMD EPYC)."]}}